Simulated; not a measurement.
{"material": "amorphous SiO₂/largely crystalline HfO₂ with an oxide layer of 50% Ac and 50% Sn", "family": "dipole layers between amorphous silica and largely crystalline hafnia", "design": {"dopant": "Ac", "codopant": "Sn", "share": 50}, "added_cations_1e14_per_cm2": {"Ac": 3.63, "Sn": 3.63}, "method": "Learned potentials made this structure. NEP89 quenched the two films, and PET-MAD relaxed them, and then, with every mass set to 25 u, melted the middle of the stack at 5000 K, held it at 3200 K for 4.5 ps, cooled it to 1400 K in 9 ps and then to 100 K, and relaxed it. r²SCAN at 500 eV (PAW, Γ point, dipole correction) then relaxed it for up to 12 steps, towards 0.12 eV/Å. Atoms tagged 0 stayed where the potentials put them, and those tagged 2 moved as one body. The undoped stacks' and crystalline oxides' values were calculated beforehand in the DFT code, with the same PAW files. A threshold shift is the vacuum step of a blank, which is the same stack with a layer of HfO₂, less this stack's.", "check_against_measurements": "This method missed its check: for six elements, differences between mean shifts were 0.32 V off, where 0.25 was allowed and predicting no change gives 0.44. That supports a large change's direction, and not its size. The other quantities are unchecked. No measured shift was compared for Ac. No measured shift was compared for Sn.", "limits": "There is no silicon channel, gate metal or fixed charge, and the layer was put at the interface by hand. The potentials have no explicit long-range electrostatics. PET-MAD's energies favour large dipoles more than r²SCAN's do, so it probably exaggerates differences between layers. The slab's free faces can set its gap. The melt's height is fixed by an assumed volume for each oxide, which the added thickness mostly repeats.", "note": "This is one small glass. Its step scatters from glass to glass by 0.6 to 1.2 V, depending on the layer, so only the mean of many is a prediction. A state's shares are as the DFT code divides it among the atoms, and another division would give other shares.", "zero_of_the_shifts": "The blank only adds HfO₂ to HfO₂, which should shift nothing, yet its vacuum step lies 0.26 ± 0.05 V from that of the stack with no layer, for an unknown cause. So the zero of these shifts is unsure by about that much, and those from the blank were mostly more negative than the measured ones.", "threshold_shift_of_all_cells_V": {"mean": -0.503, "standard_error": 0.077, "cells": 111, "mean_from_the_stack_with_no_layer": -0.244}, "r2SCAN": {"vacuum_step_hafnia_less_silica_eV": -1.021, "slab_gap_eV": 1.527, "highest_filled_state_shares": {"O": 0.94, "Si": 0.0, "Hf": 0.01, "Ac": 0.03, "Sn": 0.02}, "lowest_empty_state_shares": {"O": 0.52, "Si": 0.0, "Hf": 0.03, "Ac": 0.01, "Sn": 0.43}, "threshold_shift_V": 0.005, "largest_force_left_eV_per_angstrom": 0.363, "dopants": {"Ac": {"effective_coordination_number": 6.06, "oxygen_bond_angstrom": 2.549, "share_of_its_oxygens_on_Si": 0.3, "share_of_its_oxygens_on_Hf": 0.52}, "Sn": {"effective_coordination_number": 4.5, "oxygen_bond_angstrom": 2.019, "share_of_its_oxygens_on_Si": 0.07, "share_of_its_oxygens_on_Hf": 0.6}}, "Si_O_Si_bridges": 47, "oxygens_on_one_Si": 3, "O_O_bonds": 0}, "structure_from_the_learned_potentials": {"cell_angstrom": [10.5, 10.5, 30.0], "elements": "O Si O O O Si Si Si Si O O Si O O O O Si O O O O O O Si O Si O O O O O Si O O O O Si O O Si O O Si O Si Si O O O Si Si Si Si O Si Si O Si O O O Si Si O O O O O O O O O O Hf O O O Hf Hf Hf O O O Hf O O O O Hf Hf Hf Hf O Hf Hf O O O O O Hf Hf O O O Hf Hf Hf O O O O O O O Hf O O O O O O O Hf O O Hf Hf Hf O O Hf O O O O Hf O O O O O O Hf O Ac O Ac O Ac O O O O Sn O Ac O Sn Sn O O Sn O O O", "tags": "1001110111111100000110001101011101111010101110000101000111010000011100012222111221212111111121221122212122212222111211122112121221112211221122121111111111111111111111", "positions_angstrom": [[4.511, 9.077, 12.033], [4.524, 10.298, 5.977], [1.972, 4.996, 6.523], [3.248, 10.281, 10.095], [1.811, 3.644, 10.673], [4.528, 1.782, 11.485], [3.104, 3.962, 7.094], [10.048, 5.99, 13.272], [5.771, 9.605, 11.15], [1.122, 8.674, 10.271], [8.448, 6.242, 12.986], [0.482, 8.39, 11.868], [3.35, 0.934, 12.285], [7.475, 2.765, 10.288], [4.598, 0.019, 7.615], [3.506, 0.895, 5.314], [0.924, 6.164, 6.988], [7.426, 4.479, 6.37], [9.435, 8.549, 8.687], [0.19, 4.911, 12.26], [7.24, 9.222, 11.675], [1.912, 10.171, 6.919], [0.801, 6.593, 8.558], [9.848, 1.529, 6.322], [10.069, 5.328, 14.762], [7.444, 5.196, 12.34], [3.828, 8.836, 5.753], [8.269, 1.106, 12.321], [4.62, 3.964, 6.426], [5.849, 5.728, 16.271], [3.971, 4.943, 11.272], [0.066, 7.69, 9.523], [3.237, 8.404, 8.272], [5.712, 0.747, 11.172], [8.095, 3.697, 12.61], [1.17, 2.686, 13.264], [3.107, 9.884, 11.708], [7.57, 10.186, 7.57], [4.892, 2.891, 12.622], [2.565, 8.672, 6.797], [9.838, 9.544, 12.176], [9.697, 3.078, 6.728], [8.462, 2.516, 11.541], [3.689, 4.63, 14.056], [4.6, 4.521, 12.735], [2.15, 1.126, 6.197], [9.974, 0.565, 7.635], [9.91, 5.659, 6.604], [6.497, 2.114, 6.958], [3.279, 3.998, 10.11], [7.138, 0.727, 6.387], [8.551, 10.186, 11.529], [8.919, 4.444, 7.076], [8.658, 4.427, 8.695], [4.135, 9.626, 8.9], [7.343, 4.224, 9.584], [5.509, 9.114, 9.622], [0.753, 3.446, 11.901], [6.092, 4.233, 8.572], [1.876, 9.226, 12.46], [2.488, 2.455, 7.093], [8.942, 10.105, 8.453], [6.124, 3.7, 7.029], [1.508, 7.546, 6.314], [8.492, 1.073, 5.542], [7.243, 5.343, 10.731], [8.704, 0.146, 9.967], [9.982, 7.198, 10.95], [3.309, 4.565, 8.559], [6.03, 0.002, 5.441], [0.724, 1.404, 5.464], [4.105, 2.581, 10.146], [3.58, 2.798, 22.868], [5.33, 3.915, 23.149], [0.084, 5.325, 22.667], [5.324, 5.286, 24.618], [1.818, 4.249, 20.99], [7.077, 0.393, 20.519], [7.053, 5.625, 20.511], [7.083, 1.332, 24.259], [7.081, 0.075, 22.677], [1.766, 1.424, 20.533], [1.829, 0.035, 24.631], [5.284, 2.923, 19.427], [7.078, 8.049, 22.86], [5.383, 9.442, 20.928], [1.795, 6.755, 20.827], [0.123, 9.567, 19.169], [1.85, 8.252, 19.436], [3.565, 0.4, 20.523], [0.114, 5.544, 20.536], [0.076, 10.47, 17.236], [3.569, 5.326, 22.668], [8.744, 3.01, 19.176], [8.834, 3.913, 23.152], [8.827, 5.288, 24.619], [9.112, 0.521, 16.061], [5.34, 1.486, 20.916], [8.836, 0.036, 24.629], [5.331, 0.036, 24.632], [5.328, 9.166, 23.159], [3.519, 5.584, 20.538], [3.577, 0.074, 22.675], [1.592, 8.861, 17.165], [0.083, 2.798, 22.87], [3.574, 6.577, 24.253], [1.831, 3.916, 23.156], [0.033, 0.461, 20.615], [0.082, 0.076, 22.671], [0.077, 8.05, 22.863], [5.334, 2.478, 24.679], [1.823, 7.729, 24.682], [8.723, 4.17, 20.929], [5.381, 4.17, 21.057], [7.18, 9.626, 18.9], [3.582, 1.329, 24.259], [3.665, 10.313, 15.244], [7.086, 7.106, 19.039], [10.413, 4.319, 18.952], [1.833, 2.478, 24.686], [5.328, 7.726, 24.681], [8.866, 6.683, 20.743], [2.12, 4.455, 16.482], [7.076, 6.579, 24.248], [3.84, 1.63, 18.9], [7.073, 5.324, 22.663], [5.286, 8.176, 19.268], [8.829, 9.166, 23.155], [0.083, 1.327, 24.259], [7.147, 2.938, 15.022], [3.477, 7.034, 18.957], [8.816, 8.191, 19.313], [7.085, 2.799, 22.865], [8.824, 7.728, 24.68], [7.007, 1.828, 18.968], [3.495, 9.514, 19.07], [1.826, 9.166, 23.156], [3.576, 8.049, 22.869], [1.844, 9.446, 21.077], [10.182, 1.494, 18.634], [1.827, 5.286, 24.63], [8.832, 2.479, 24.686], [8.776, 9.444, 20.991], [0.076, 6.58, 24.253], [8.663, 3.572, 17.137], [9.403, 2.645, 14.972], [0.152, 7.003, 18.918], [0.636, 6.42, 16.54], [3.801, 4.338, 19.023], [1.866, 2.926, 18.473], [3.002, 6.953, 15.871], [5.255, 8.526, 17.25], [0.402, 7.377, 13.248], [10.019, 2.646, 11.169], [3.956, 5.173, 16.049], [1.277, 1.37, 16.385], [3.05, 1.96, 14.808], [5.285, 6.683, 20.742], [7.36, 9.641, 16.6], [6.726, 3.98, 16.612], [6.887, 4.329, 18.872], [4.749, 3.291, 16.652], [3.508, 8.82, 16.435], [5.974, 5.322, 12.983], [9.152, 8.624, 17.249], [8.813, 1.529, 20.767]]}, "structure_after_r2SCAN": {"cell_angstrom": [10.5, 10.5, 30.0], "elements": "O Si O O O Si Si Si Si O O Si O O O O Si O O O O O O Si O Si O O O O O Si O O O O Si O O Si O O Si O Si Si O O O Si Si Si Si O Si Si O Si O O O Si Si O O O O O O O O O O Hf O O O Hf Hf Hf O O O Hf O O O O Hf Hf Hf Hf O Hf Hf O O O O O Hf Hf O O O Hf Hf Hf O O O O O O O Hf O O O O O O O Hf O O Hf Hf Hf O O Hf O O O O Hf O O O O O O Hf O Ac O Ac O Ac O O O O Sn O Ac O Sn Sn O O Sn O O O", "tags": "1001110111111100000110001101011101111010101110000101000111010000011100012222111221212111111121221122212122212222111211122112121221112211221122121111111111111111111111", "positions_angstrom": [[4.527, 9.183, 12.076], [4.524, 10.298, 5.977], [1.972, 4.996, 6.523], [3.257, 10.312, 10.088], [1.861, 3.603, 10.573], [4.577, 1.877, 11.506], [3.104, 3.962, 7.094], [10.083, 6.052, 13.049], [5.789, 9.68, 11.174], [1.131, 8.729, 10.236], [8.477, 6.348, 12.864], [0.52, 8.485, 11.838], [3.355, 1.047, 12.258], [7.412, 2.781, 10.251], [4.598, 0.019, 7.615], [3.506, 0.895, 5.314], [0.924, 6.164, 6.988], [7.426, 4.479, 6.37], [9.435, 8.549, 8.687], [0.227, 5.027, 11.985], [7.257, 9.301, 11.718], [1.912, 10.171, 6.919], [0.801, 6.593, 8.558], [9.848, 1.529, 6.322], [10.116, 5.331, 14.518], [7.466, 5.284, 12.254], [3.828, 8.836, 5.753], [8.334, 1.201, 12.288], [4.62, 3.964, 6.426], [5.855, 6.138, 16.14], [3.949, 5.013, 11.259], [0.083, 7.715, 9.509], [3.237, 8.404, 8.272], [5.749, 0.82, 11.233], [8.178, 3.798, 12.466], [1.05, 2.807, 13.102], [3.134, 9.985, 11.707], [7.57, 10.186, 7.57], [4.878, 3.012, 12.642], [2.565, 8.672, 6.797], [9.866, 9.619, 12.192], [9.697, 3.078, 6.728], [8.482, 2.568, 11.425], [3.754, 4.84, 14.053], [4.631, 4.658, 12.715], [2.15, 1.126, 6.197], [9.974, 0.565, 7.635], [9.91, 5.659, 6.604], [6.497, 2.114, 6.958], [3.331, 4.028, 10.093], [7.138, 0.727, 6.387], [8.573, 10.248, 11.529], [8.919, 4.444, 7.076], [8.658, 4.427, 8.695], [4.135, 9.626, 8.9], [7.334, 4.248, 9.557], [5.513, 9.162, 9.657], [0.715, 3.518, 11.7], [6.092, 4.233, 8.572], [1.896, 9.315, 12.436], [2.488, 2.455, 7.093], [8.942, 10.105, 8.453], [6.124, 3.7, 7.029], [1.508, 7.546, 6.314], [8.492, 1.073, 5.542], [7.238, 5.408, 10.654], [8.709, 0.164, 9.962], [10.001, 7.283, 10.961], [3.309, 4.565, 8.559], [6.03, 0.002, 5.441], [0.724, 1.404, 5.464], [4.208, 2.649, 10.146], [3.509, 3.134, 22.612], [5.259, 4.251, 22.893], [0.012, 5.661, 22.411], [5.252, 5.622, 24.362], [1.758, 4.57, 20.731], [6.995, 0.797, 20.318], [7.004, 5.915, 20.301], [7.012, 1.668, 24.003], [7.01, 0.411, 22.421], [1.688, 1.712, 20.269], [1.758, 0.371, 24.375], [5.19, 3.276, 19.06], [7.006, 8.385, 22.604], [5.272, 9.776, 20.629], [1.745, 7.072, 20.552], [0.029, 9.832, 18.918], [1.775, 8.526, 19.164], [3.502, 0.72, 20.221], [0.074, 5.824, 20.304], [-0.124, 10.727, 17.009], [3.497, 5.662, 22.412], [8.662, 3.332, 18.948], [8.762, 4.249, 22.896], [8.756, 5.624, 24.363], [8.562, 0.638, 16.02], [5.236, 1.823, 20.62], [8.764, 0.372, 24.373], [5.259, 0.372, 24.376], [5.256, 9.502, 22.903], [3.474, 5.896, 20.319], [3.506, 0.41, 22.419], [1.416, 9.226, 16.88], [0.011, 3.134, 22.614], [3.502, 6.913, 23.997], [1.76, 4.252, 22.9], [-0.062, 0.77, 20.365], [0.011, 0.412, 22.415], [0.005, 8.386, 22.607], [5.263, 2.814, 24.423], [1.752, 8.065, 24.426], [8.641, 4.497, 20.704], [5.308, 4.506, 20.758], [7.214, 9.972, 18.71], [3.51, 1.665, 24.003], [3.726, 10.756, 15.301], [7.05, 7.447, 18.846], [10.323, 4.594, 18.757], [1.762, 2.814, 24.43], [5.257, 8.062, 24.425], [8.834, 6.991, 20.56], [2.131, 4.805, 16.284], [7.004, 6.915, 23.992], [3.742, 1.934, 18.624], [7.002, 5.66, 22.407], [5.263, 8.441, 19.113], [8.757, 9.502, 22.899], [0.011, 1.663, 24.003], [7.048, 3.438, 14.762], [3.503, 7.382, 18.747], [8.837, 8.431, 19.181], [7.013, 3.135, 22.609], [8.752, 8.064, 24.424], [6.93, 2.137, 18.72], [3.478, 9.809, 18.566], [1.755, 9.502, 22.9], [3.505, 8.385, 22.613], [1.867, 9.741, 20.749], [10.067, 1.735, 18.4], [1.756, 5.622, 24.374], [8.76, 2.815, 24.43], [8.734, 9.768, 20.759], [0.005, 6.916, 23.997], [8.634, 3.809, 16.918], [9.3, 2.863, 14.73], [0.102, 7.29, 18.661], [0.616, 6.789, 16.125], [3.681, 4.702, 18.771], [1.747, 3.247, 18.248], [3.117, 7.384, 15.894], [5.496, 8.999, 16.903], [0.456, 7.432, 13.212], [10.004, 2.714, 10.951], [3.982, 5.518, 16.04], [0.885, 1.575, 16.029], [2.914, 2.304, 14.607], [5.248, 7.029, 20.554], [7.292, 9.787, 16.724], [6.763, 4.384, 16.415], [6.894, 4.671, 18.645], [4.887, 3.664, 16.763], [3.46, 9.282, 16.463], [6.009, 5.458, 12.896], [8.982, 8.744, 16.988], [8.742, 1.869, 20.55]]}, "run_times": ["melt and quench of 2 cells with the learned potential PET-MAD, 64 runs (166 atoms): 2,729 to 7,114 s each on 4 vCPUs (AMD EPYC, Intel Xeon).", "r²SCAN relaxation, 127 runs (166 atoms): 375 to 3,554 s each on 16 vCPUs (AMD EPYC, Intel Xeon).", "HSE06 single point, 3 runs (166 atoms): 745 to 1,917 s each on 16 vCPUs (AMD EPYC, Intel Xeon)."]}